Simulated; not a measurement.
{"formula": "FePaV2O8", "space_group": "Cm", "property": "effective masses", "method": {"name": "r²SCAN+U without spin–orbit coupling or phonons, as the bare bands' conductivity masses, averaged over each edge's carriers at 300 K", "program": "The DFT code and BoltzTraP2 26.3.1"}, "notes": ["A carrier's mass is the harmonic mean over directions.", "The distance to the next band is the least at one k-point, among the states within 0.1 eV of the edge.", "A density-of-states mass is that of one band with both spins which would hold as many carriers.", "The moments are held in their order, which a real crystal may have lost at 300 K. Another order, even of nearly the same energy, can halve or double a heavy mass.", "Values are capped at 50 mₑ. A heavier mass is only rough, and the interpolation's noise can make it far too light.", "These masses can depend strongly on the U, and with the same U two codes differed by a quarter in one of our tests. Real carriers in such a crystal may hop as small polarons, which are left out.", "In reality an actinide's 5f bands are much changed by spin–orbit coupling and by correlation, which are left out, so the figures for any edge that is made of them are only a rough guide.", "Coordinates of k are in the reciprocal axes of the conventional cell.", "The remaining notes are on the crystal's structure and ground state.", "Few compounds of Pa have been made, so a missing competing phase is likelier than usual.", "In our tests on oxides, the gap in r²SCAN with a U missed measured ones by 0.5 eV on average, and was about as often too wide as too narrow.", "r²SCAN+U can choose the wrong magnetic order, or give one to a crystal that really has none.", "With a U, an order of the d orbitals can distort a crystal far more than it really does."], "caution": "Some of these results are doubtful; see the notes after them.", "values": {"electron_mass_mₑ": 6.3, "electron_masses_by_direction_mₑ": {"along b": 4.6, "normal to the bc plane": 5.3, "along c": 15}, "electron_density_of_states_mass_mₑ": 5.4, "effective_density_of_conduction_states_at_300_K_per_cm3": 3.2e+20, "conduction_bottom_at": "near k = (0, 0.09, 0.5)", "distance_to_the_next_conduction_band_of_its_spin_eV": 0.0, "distance_to_the_conduction_bottom_of_the_other_spin_eV": 0.09, "hole_mass_mₑ": 4.4, "hole_masses_by_direction_mₑ": {"along a": 2.7, "along b": 3.1, "normal to the ab plane": "over 50"}, "hole_density_of_states_mass_mₑ": 4.4, "effective_density_of_valence_states_at_300_K_per_cm3": 2.3e+20, "valence_top_at": "zone-boundary point k = (1, 0, 0)", "distance_to_the_next_valence_band_of_its_spin_eV": 1.24, "distance_to_the_valence_top_of_the_other_spin_eV": 1.7}, "structure": {"cell": {"a": 9.161, "b": 6.157, "c": 5.891, "beta": 92.04}, "sites": [["Fe", "2a", 0, 0, 0], ["Pa", "2a", 0.0019, 0, 0.4845], ["V", "2a", 0.3649, 0, 0.8341], ["V", "2a", 0.6294, 0, 0.1401], ["O", "2a", 0.1753, 0, 0.7887], ["O", "2a", 0.3963, 0, 0.1087], ["O", "2a", 0.6332, 0, 0.8655], ["O", "2a", 0.8351, 0, 0.2216], ["O", "4b", 0.0989, 0.2219, 0.2656], ["O", "4b", 0.4137, 0.2605, 0.7286]], "relaxed_in": "r²SCAN+U (U = 2.5 eV on Fe and 1 eV on V)", "starting_structure": "a calculated one from the Alexandria database"}, "ground_state": {"method": "r²SCAN+U", "program": "dft", "energy_above_hull_meV_per_atom": 178, "magnetic_order": "ferrimagnetic", "kind_of_order_is_decided_in_this_method": false}, "notes_on_the_results": {"notes": ["Holes, whose edge lies at the zone-boundary point k = (1, 0, 0): 2.74 mₑ along a, 3.14 along b and 1300 normal to the ab plane, with a harmonic mean of 4.38. Their density-of-states mass, that of one band with both spins which would hold as many carriers as all their valleys do, is 4.37 mₑ. At the edge's own wavevector, the next band of its spin lies 1.41 eV lower. Among the states within 0.1 eV of the edge, that vertical distance falls to about 1.24 eV. The other spin's edge lies about 1.70 eV lower.", "The gap of these bands, 0.69 eV, is well under HSE06's, 1.90, but HSE06 can overstate the gaps of such compounds, so either may be the nearer.", "The remaining notes are on the crystal's structure and ground state.", "The crystal's relaxation moved far from the starting structure.", "The crystal's relaxation began in space group P-3m1 with 12 atoms in the primitive cell, and didn't keep that symmetry.", "Against the structure on which the magnetic orders were first compared, the lowest one's relaxation strains the crystal by up to 1.6% and shifts atoms by up to 0.15 Å."], "on_the_method": {"known_error": "We have no test on magnets or on bands as narrow as its electrons' and holes', whose masses depend strongly on the functional and the U, and whose real carriers often hop as small polarons."}}, "run_times": {"this_property": ["r²SCAN+U single point with band energies, 5 runs (12 atoms, 576 k-points, spin-polarised): from 78 s to 2.3 min (both of those: bands at 320 k-points) on 16 vCPUs, summing to 9.0 min.", "BoltzTraP2, band interpolation and Boltzmann transport (12 atoms, 5 bands, 425 irreducible k-points): 7 s on 4 vCPUs (Intel Xeon).", "Together these used 2.4 vCPU-hours."]}}